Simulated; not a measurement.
{"material": "A free film of antipolar orthorhombic (Pbca) HfO2 with (100) faces, 6 layers of cations thick, at its crystal's own lattice, with 1 × (H2O taken up) on each face of the cell", "series": ["A free film of HfO2 with faces that come from the fluorite cube's {100}, 6 layers of cations thick, at its crystal's own lattice, with 1 × (H2O taken up) on each face of the cell. What changes is the phase and its face.", "A free film of antipolar orthorhombic (Pbca) HfO2 with (100) faces, 6 layers of cations thick, at its crystal's own lattice, with both faces ended alike. What changes is the ending.", "A free film of a compound in the phase antipolar orthorhombic (Pbca) with (100) faces, 6 layers of cations thick, at its crystal's own lattice, with 1 × (H2O taken up) on each face of the cell. What changes is the compound.", "A free film of antipolar orthorhombic (Pbca) HfO2 with (100) faces, 6 layers of cations thick, at its crystal's own lattice, with n × (H2O taken up) on each face of the cell. What changes is the number n."], "method": "Plane-wave PAW DFT in VASP 6.6.1, with static nuclei and a 600 eV cutoff, on a neutral periodic film of Hf12O26H4 with 14 Å of vacuum and a dipole correction. It was cut from the crystal's r²SCAN+rVV10 structure (indexed on a cell of 9.976, 5.215 and 5.042 Å at 90.0°, 90.0° and 90.0°), with a face of 5.042 × 5.215 Å at 90.0°. Energies are on a 2×2 k-mesh that is shifted off Γ. Levels are on a 2×2 one with Γ, which can miss a band's edge, and so are HSE06's energies, as differences from r²SCAN+rVV10's. One-shot HSE06 is HSE06's energy and levels on r²SCAN+rVV10's orbitals, without self-consistency. There is no vibrational energy, substrate or electrode. The learned potential PET-MAD, with an electrostatic term of ours, relaxed 620 arrangements of a face on 2 cuts of the crystal, with the inside held, and then 64 whole films. It also relaxed 1 start made from the forms that like films take at another thickness or strain, in a smaller cell or in a like compound. With steps from PET-MAD, r²SCAN+rVV10 relaxed 3 structures, and this is the lowest that keeps the phase. The others ended +0.08 and +0.11 eV from it. No larger cell was searched, and no other phase unless this film or a like one fell into it. Every atom was free, with no symmetry. The other functionals' values are single points on that structure and on its crystal's. By our own marks, a film keeps its phase if at most a twentieth of its middle layers' bonds break, as few are new, and as vectors they lie within 0.35 Å of the crystal's on average. A bond that moves by over 1.2 Å counts as broken.", "known_errors": ["r²SCAN+rVV10's adsorption energies of water, with no vibrations, against 10 heats measured on oxides' powders: 39% off on average (our mark is 25%), and 10 are too large in size; the changes between them are 59% off (mark 50%), and 26 of 33 go the right way. This missed our marks.", "r²SCAN+rVV10's adsorption energies of water and ammonia, with no vibrations, against 6 from thermal desorption off single faces of TiO2 and MgO: 24% off on average (our mark is 25%), and 5 are too large in size; the changes between them are 40% off (mark 50%), and 6 of 6 go the right way. This met our marks.", "r²SCAN+rVV10's surface energies with water, against 7 measured on powders: 62% off on average (our mark is 25%), and 0 are too large in size; the changes between them are 92% off (mark 50%), and 13 of 17 go the right way. This missed our marks.", "The crystals' ionisation energies in HSE06, one-shot or self-consistent, against 9 from photoemission on oxides and GaN: 7% off on average (our mark is 10%), and 3 are too large in size; the changes between them are 71% off (mark 50%), and 24 of 27 go the right way. This missed our marks.", "A search with twice the effort, from another seed, found a lower form, by over 0.02 J/m², in 3 of 34 films with an ending or moved ions that keep their phase. The largest gain was 0.09 J/m², or 8% of their mean surface energy.", "The records give the forms so found, but a film with no such start may have missed as much.", "With hydrogen on the faces, the levels depend on which of several nearly tied arrangements is lowest. In 33 of our first 94 watered films with several forms, those within 0.1 eV of each other differed by over 0.5 eV in the vacuum's step, and by up to 1.9 eV, or 30% of an ionisation energy.", "In PBEsol, Quantum ESPRESSO's energies for each area differ from VASP's by 1.1% on average, in 82 of our bare films.", "On average over the 348 of our bare HfO2 films that had both, one-shot HSE06 differs from self-consistent HSE06 by 0.3% in the energy for each area, +0.05 eV (+0.6%) in the ionisation energy and +0.13 eV (+2.5%) in the gap.", "Another code, our DFT code, with its own PAW files, puts the polar, antipolar and tetragonal crystals' r²SCAN+rVV10 energies over the monoclinic's within 2.1 meV per cation of VASP's, and within 3.5%."], "doubts": ["Some of these results are doubtful; see the notes after them."], "thickness_at_the_crystal's_density_nm": 1.5, "r²SCAN+rVV10_phase": "Of the 40 bonds that its middle has as cut, it has broken 0, and it has made 0 new. As vectors they lie 0.02 Å from the crystal's. The coordination there is 6.9. So it keeps its phase.", "energies": {"about": "The film's energy over that of its crystal and the gases, for the area of its two faces, so it's their mean. The cell takes up 2 H2O, as free molecules at 0 K.", "surface_energy_J_per_m2": {"r²SCAN+rVV10": 1.072, "r²SCAN": 0.9, "PBEsol": 0.782, "LDA": 0.758, "one-shot HSE06": 0.846, "HSE06": 0.839, "spread_as_percent_of_the_main_value": 29}, "the_compound's_usual_phase": "monoclinic (P2₁/c)", "the_film's_energy_over_that_phase's_crystal_and_the_gases_meV_per_cation": {"r²SCAN+rVV10": 317.1, "r²SCAN": 290.4, "PBEsol": 256.2, "LDA": 236.2, "one-shot HSE06": 288.5, "HSE06": 287.2}, "its_own_crystal's_part_of_that_meV_per_cation": {"r²SCAN+rVV10": 24.0, "r²SCAN": 44.1, "PBEsol": 42.3, "LDA": 28.9, "one-shot HSE06": 56.9, "HSE06": 57.8}, "coverage": "3.80 × (H2O taken up) per nm²", "energy_of_the_change_from_the_bare_film_eV": {"for": "each (H2O taken up)", "r²SCAN+rVV10": -2.132, "r²SCAN": -1.989, "PBEsol": -1.914, "LDA": -2.315, "one-shot HSE06": -1.824, "HSE06": -1.826, "methods_agree_on_the_sign": "yes"}}, "r²SCAN+rVV10_stress": {"about": "The film's stress beyond its crystal's, as the mean of its two faces. It's positive where a face would shrink, and x is along the cell's first axis.", "surface_stress_N_per_m": {"xx": -3.01, "yy": 0.41, "xy": -0.33}}, "levels_eV": {"the_top's_vacuum_over_the_bottom's": {"r²SCAN+rVV10": 0.0, "r²SCAN": 0.0, "PBEsol": 0.0, "LDA": 0.0, "HSE06": 0.0}, "about_the_edges": "Against the vacuum beside each face. The film's own edges are its last filled and first empty levels, wherever in the film they lie. The crystal's edges are those of the bulk, placed by the mean potential at the middle layers' cations, so they leave out surface states and confinement.", "the_film's_own_edges": {"r²SCAN+rVV10": {"top": {"ionisation_energy": 6.81, "electron_affinity": 2.06}, "bottom": {"ionisation_energy": 6.81, "electron_affinity": 2.06}, "gap": 4.76}, "one-shot HSE06": {"top": {"ionisation_energy": 7.6, "electron_affinity": 1.56}, "bottom": {"ionisation_energy": 7.6, "electron_affinity": 1.56}, "gap": 6.04}, "HSE06": {"top": {"ionisation_energy": 7.61, "electron_affinity": 1.69}, "bottom": {"ionisation_energy": 7.61, "electron_affinity": 1.69}, "gap": 5.92}}, "the_crystal's_edges": {"r²SCAN+rVV10": {"top": {"ionisation_energy": 7.07, "electron_affinity": 2.15}, "bottom": {"ionisation_energy": 7.08, "electron_affinity": 2.15}, "gap": 4.92}, "one-shot HSE06": {"top": {"ionisation_energy": 7.83, "electron_affinity": 1.65}, "bottom": {"ionisation_energy": 7.84, "electron_affinity": 1.66}, "gap": 6.18}, "HSE06": {"top": {"ionisation_energy": 7.87, "electron_affinity": 1.78}, "bottom": {"ionisation_energy": 7.87, "electron_affinity": 1.78}, "gap": 6.09}}, "change_in_the_crystal's_ionisation_energy_from_the_bare_film_as_the_faces'_mean": {"r²SCAN+rVV10": -0.91, "one-shot HSE06": -0.9, "HSE06": -0.86, "methods_agree_on_the_sign": "yes"}}, "r²SCAN+rVV10_structure": {"about": "Coordinations are Hoppe's effective ones, with their weighted bond lengths. An anion's charge is Bader's, with its hydrogens'. A face's anions are those down to 1.2 Å under its outer layer of cations.", "space_group_within_0.05_A": "P-1", "its_cut_leaves_two_like_faces": true, "the_crystal": {"coordination": 6.9, "bond_A": 2.132, "bader_charge_e": 2.66, "anions": ["8 O on 3 cations at 2.10 Å, -1.32 e", "8 O on 4 cations at 2.17 Å, -1.34 e"]}, "layers_of_cations_from_the_top": {"coordination": [6.1, 6.9, 6.9, 6.9, 6.9, 6.1], "bond_A": [2.096, 2.131, 2.134, 2.134, 2.131, 2.096], "bader_charge_e": [2.62, 2.65, 2.66, 2.66, 2.65, 2.62]}, "spacings_between_them_A": [2.291, 2.69, 2.297, 2.69, 2.291], "their_changes_from_the_crystal's_percent": [-0.4, 0.1, -0.1, 0.1, -0.4], "each_face's_anions_and_any_foreign_ones_inside": {"top": ["1 O on 2 cations at 1.97 Å, -1.23 e", "2 O on 4 cations at 2.19 Å, -1.36 e", "1 OH on 1 cation at 2.03 Å, -0.66 e", "1 OH on 2 cations at 2.09 Å, -0.65 e"], "bottom": ["1 O on 2 cations at 1.97 Å, -1.23 e", "2 O on 4 cations at 2.19 Å, -1.36 e", "1 OH on 1 cation at 2.03 Å, -0.66 e", "1 OH on 2 cations at 2.09 Å, -0.66 e"]}, "cell_A": [[5.042, 0.0, 0.0], [0.0, 5.215, 0.0], [0.0, 0.0, 31.4]], "fractional_positions": {"H": "0.7951 0.8681 0.7763; 0.6671 0.5184 0.7425; 0.3361 0.4814 0.2575; 0.2081 0.1319 0.2237", "O": "0.7204 0.8102 0.7498; 0.5849 0.3658 0.7282; 0.0861 0.1953 0.7275; 0.0024 0.7402 0.6679; 0.5040 0.7683 0.6668; 0.4992 0.2443 0.6516; 0.9984 0.2570 0.6485; 0.3713 0.6234 0.5926; 0.8753 0.8738 0.5921; 0.3728 0.1245 0.5666; 0.8689 0.3779 0.5660; 0.5039 0.7383 0.5076; 0.0036 0.7618 0.5074; 0.9997 0.2378 0.4926; 0.4994 0.2613 0.4924; 0.1344 0.6218 0.4340; 0.6306 0.8751 0.4334; 0.1281 0.1259 0.4079; 0.6320 0.3763 0.4074; 0.0049 0.7427 0.3515; 0.5040 0.7553 0.3484; 0.4991 0.2313 0.3332; 0.0007 0.2595 0.3321; 0.9172 0.8041 0.2725; 0.4184 0.6341 0.2718; 0.2821 0.1899 0.2502", "Hf": "0.7675 0.0498 0.6994; 0.2536 0.4522 0.6910; 0.2489 0.9628 0.6224; 0.7459 0.5423 0.6221; 0.7466 0.0367 0.5367; 0.2457 0.4639 0.5365; 0.7576 0.5357 0.4635; 0.2567 0.9629 0.4633; 0.2573 0.4573 0.3779; 0.7543 0.0369 0.3776; 0.7496 0.5474 0.3090; 0.2357 0.9498 0.3006"}}, "notes_on_the_results": {"doubts": ["The bare film that its change counts from is only metastable, 0.37 J/m² over one that has left the phase, in r²SCAN+rVV10."]}, "run_times": ["a crystal's r²SCAN+rVV10 relaxation in VASP, with steps from PET-MAD, 2 runs (12 to 24 atoms): 473 to 482 s each on 16 vCPUs (AMD EPYC).", "a search of the faces with the learned potential PET-MAD, 7 runs (36 to 42 atoms): 131 to 278 s each on 16 vCPUs (AMD EPYC, Intel Xeon).", "a film's r²SCAN+rVV10 relaxation in VASP, with steps from PET-MAD, 10 runs (36 to 42 atoms): 342 to 1,116 s each on 16 vCPUs (AMD EPYC, Intel Xeon).", "relaxations with the learned potential PET-MAD, 10 runs (36 to 42 atoms): 29 to 121 s each on 8 vCPUs (AMD EPYC, Intel Xeon).", "a film's single points in VASP, in r²SCAN+rVV10, r²SCAN, PBEsol and the LDA, with Bader's charges by critic2, 2 runs (36 to 42 atoms): 494 to 634 s each on 16 vCPUs (AMD EPYC).", "a film's one-shot HSE06 single point in VASP, after one in r²SCAN+rVV10, 2 runs (36 to 42 atoms): 306 to 377 s each on 16 vCPUs (AMD EPYC).", "a film's HSE06 single point in VASP, after one in r²SCAN+rVV10, 2 runs (36 to 42 atoms): 1,150 to 1,800 s each on 32 vCPUs (AMD EPYC, Intel Xeon).", "a crystal's single points in VASP, in r²SCAN+rVV10, r²SCAN, PBEsol and the LDA, with Bader's charges by critic2 (24 atoms): 301 s on 8 vCPUs (AMD EPYC).", "a crystal's one-shot HSE06 single point in VASP, after one in r²SCAN+rVV10, 2 runs (24 atoms): 127 to 238 s each on 16 vCPUs (AMD EPYC, Intel Xeon).", "a crystal's HSE06 single point in VASP, after one in r²SCAN+rVV10, 3 runs (12 to 24 atoms): 583 to 3,796 s each on 32 vCPUs (AMD EPYC).", "a crystal's single points in VASP, in r²SCAN+rVV10, r²SCAN, PBEsol and the LDA, with Bader's charges by critic2, 2 runs (12 to 24 atoms): 176 to 325 s each on 16 vCPUs (AMD EPYC).", "a crystal's one-shot HSE06 single point in VASP, after one in r²SCAN+rVV10 (12 atoms): 135 s on 8 vCPUs (AMD EPYC).", "a molecule's r²SCAN+rVV10 relaxation in VASP, and its single points in the other functionals (3 atoms): 457 s on 16 vCPUs (AMD EPYC)."]}